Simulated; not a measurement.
{"formula": "Sc3Mg3Pd2Pt", "space_group": "P-62m", "property": "optical response and colour of a metal", "method": {"name": "r²SCAN", "program": "dft", "known_error": "In our tests on 21 metals, its reflectance near 633 nm missed the measured one by 4 percentage points in the median, but by 19 to 28 in copper, TiN and AuAl₂, and in an earlier test by 38 in VN."}, "notes": ["The spectrum is that of independent particles, without local fields or spin–orbit coupling. The free electrons' damping isn't calculated, but taken as 0.1 eV. The transitions between bands are smeared by 0.1 eV, and their lifetimes, which would smooth peaks and dips, are left out.", "A reflectance is a flat surface's at normal incidence, and the colour is that of its mirror reflection in daylight. They and ε are means over polarisations. The film is free-standing and has that mean ε, and the sunlight is AM1.5G. The sphere is far smaller than the wavelength, and a value for a range is a mean over photon energy. The dip is the lowest clear local minimum from 390 to 750 nm, and its place is only rough.", "The lowest plasmon is taken as the first energy at which ε₁ rises through zero with an ε₂ under 2, or under 5 if that zero is sharp. The strongest peak of energy loss can lie far higher. Over 8 eV ε₁ often grazes zero, so the plasmon can be many eV wide, and another zero could have counted. Its energy hasn't been tested against measurement."], "values": {"unscreened_plasma_energy_of_free_electrons_eV": 3.43, "least_unscreened_plasma_energy_over_polarisations_eV": 2.69, "polarisation_of_plasmon_and_onset": "along c", "lowest_plasmon_eV": 10.47, "interband_onset_eV": null, "reflectance_percent": {"450 nm": 45, "550 nm": 55, "633 nm": 62, "650 nm": 62}, "permittivity_at_633_nm": {"ε1": -8.2, "ε2": 14}, "dip_in_reflectance": {"wavelength_nm": 390, "reflectance_percent": 35}, "interband_ε2": {"0.5 eV": 101, "0.75 eV": 56, "1 eV": 34, "1.25 eV": 25, "1.5 eV": 23, "2 eV": 13, "3 eV": 8.0, "5 eV": 6.4}, "plasmonic_quality_−ε1/ε2_at_633_nm": 0.58, "colour_CIELAB": {"L*": 79, "a*": 2, "b*": 10, "C*": 10}, "sunlight_absorbed_by_an_opaque_piece_percent": 38, "daylight_through_a_10_nm_film_percent": 36, "width_of_hyperbolic_range_eV": 0.0, "absorption_of_a_small_sphere_in_water_um2_per_um3": {"400 to 700 nm": 25, "700 to 1350 nm": 5.5}, "mean_interband_ε2_from_800_to_2500_nm": 43}, "structure": {"cell": {"a": 7.065, "c": 3.984}, "sites": [["Sc", "3f", 0.4047, 0, 0], ["Mg", "3g", 0.7485, 0, 0.5], ["Pd", "2d", "1/3", "2/3", 0.5], ["Pt", "1a", 0, 0, 0]], "relaxed_in": "r²SCAN", "starting_structure": "a calculated one from the Open Quantum Materials Database"}, "ground_state": {"method": "r²SCAN", "program": "dft", "energy_above_hull_meV_per_atom": 23, "magnetic_order": "none"}, "notes_on_the_results": {"notes": ["The free electrons' plasma energy is 3.43 eV (2.7 across c and 4.6 along c). The plasmon is given for light polarised along c, where the crystal conducts best. That polarisation's ε₁ first rises through zero at 2.66 eV, but with an ε₂ of 9.0 that is too damped to count as a plasmon. The lowest zero that is sharp, or has little loss, is the plasmon at 10.47 eV.", "Up to 8 eV, the mean ε₂ of the transitions between bands has a local peak of 11 at 3.6 eV. For light polarised along c, the ε₂ of the transitions between bands is already over 1 at 0.3 eV, the lowest energy that is looked at, so no onset is given. A clear window, in which it stays under 1 just above the plasmon, is looked for only where the plasmon lies under 5 eV.", "At 633 nm, by axis, ε is −10 + 16i across c and −4.6 + 12i along c. Depending on the polarisation, it reflects 65% across c and 54% along c, a contrast of 11 points.", "Between 0.5 and 5 eV, a small sphere of it in water absorbs with its most prominent peak at 3.04 eV, where its cross-section for each volume is 37 μm² per μm³ and ε is −0.47 + 6.4i for the polarisation that absorbs most. By 5 eV that cross-section has risen further, to 79. The sphere's plasmon needs ε₁ near −3.5 and a small ε₂.", "From 3.11 eV to 3.62 eV, ε₁ is negative for one polarisation and positive for another, and that is the widest of several such stretches. But to count as hyperbolic it has to be larger in size than ε₂ in both, and no such range is 0.05 eV wide. Within that stretch it comes nearest at 3.52 eV, where ε is 1.6 + 11i across c and −0.80 + 10i along c."]}, "run_times": {"this_property": ["r²SCAN single point with independent-particle optics (9 atoms, 396 k-points, 142 bands, k·p interpolation between the k-points): 74 s on 4 vCPUs (AMD EPYC)."]}}